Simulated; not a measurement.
{"formula": "Sn5Te6", "space_group": "R-3m", "property": "orbital make-up of the electronic states", "method": {"name": "r²SCAN+rVV10, with Löwdin's projections of the states", "program": "our DFT code", "known_error": "In our tests on 61 crystals, our DFT code and VASP agreed within 0.05 eV on a centre and 1 point on a share nine times in ten, but another choice of orbitals often changes a share by 10 to 60% of itself, and typically moves a centre by 0.1 eV, or by 0.3 for an early metal's d and 0.7 for a metal's p."}, "notes": ["Our DFT code projects the states on free atoms' orbitals, made orthogonal by Löwdin's method, and our own script averages over energy, so counts and shares are approximate.", "A shell's centre is the mean energy of the middle 80% of its filled states, over all its element's atoms, and its marks are the means around their 10% and 90% points. Its count includes its share of the bonds, so a formally empty shell has one too.", "Energies are from the Fermi level, and states are counted down to −17 eV. A shell may have gaps between its marks, so its centre is a mean and needn't be a level. Weight in a distant band can pull a mark far out, and the centre too.", "Densities of states are of both spins, and are converged to about 5%, except beside narrow peaks and in dips. Those at the Fermi level are averaged over about 0.1 eV, so beside a steep edge they take in its tail.", "The rest of the states lies in shells that aren't named, such as most elements' outer s, or in no orbital, as between the atoms.", "These states are calculated without spin–orbit coupling, which would split Sn 5p and Te 5p."], "structure": {"cell": {"a": 4.34, "c": 64.353}, "sites": [["Sn", "3a", 0, 0, 0], ["Sn", "6c", 0, 0, 0.2744], ["Sn", "6c", 0, 0, 0.4524], ["Te", "6c", 0, 0, 0.0855], ["Te", "6c", 0, 0, 0.1897], ["Te", "6c", 0, 0, 0.3617]], "relaxed_in": "r²SCAN+rVV10", "starting_structure": "a calculated one, made by putting other elements into a structure from the Materials Project or the Crystallography Open Database and relaxing it with the learned potential PET-OMat"}, "values": {"filled_shells": {"Sn 5s": {"electrons_per_atom": 1.8, "centre_eV": -6.35, "lower_mark_eV": -9.8, "upper_mark_eV": -1.0}, "Sn 5p": {"electrons_per_atom": 2.1, "centre_eV": null, "lower_mark_eV": null, "upper_mark_eV": -1.2}, "Te 5s": {"electrons_per_atom": 1.8, "centre_eV": -11.27, "lower_mark_eV": -12.3, "upper_mark_eV": -7.0}, "Te 5p": {"electrons_per_atom": 4.2, "centre_eV": -2.79, "lower_mark_eV": -6.2, "upper_mark_eV": -0.8}}, "states_at_the_fermi_level_per_eV_per_atom": 0.42, "mean_states_per_eV_per_atom_in_ranges_from_the_fermi_level": {"−1.5 to 0 eV": 0.5, "−0.3 to 0 eV": 0.5, "0 to 0.3 eV": 0.43, "0 to 1.5 eV": 0.15}, "shares_at_the_fermi_level_percent": {"Te 5p": 59, "Sn 5s": 24, "Sn 5p": 13, "Te 5s": 2, "the rest": 2}, "states_at_the_fermi_level_per_eV_per_atom_of_its_element": {"Sn 5s": 0.22, "Sn 5p": 0.12, "Te 5s": 0.013, "Te 5p": 0.46}}, "ground_state": {"method": "r²SCAN+rVV10", "program": "our DFT code", "energy_above_hull_meV_per_atom": 0, "magnetic_order": "none"}, "notes_on_the_results": {"notes": ["Part of Sn 5p lies far down, among the s bands, which pull its lower mark down to −11.0 eV, and can pull its centre too, which comes out at −3.83 eV, so neither is given as a value.", "Within 1.5 eV of the Fermi level the density of states, per eV and atom and averaged over about 0.1 eV, is highest (0.84) at the lower end of that range. Unaveraged, it is under 0.002, as in a gap or a very light band, from about +0.97 to +1.17 eV."]}, "run_times": {"this_property": ["Our DFT code, r²SCAN+rVV10 single point with density of states (11 atoms, 10×10×10 k-mesh, 18×18×18 k-mesh for the density of states): 90 s on 16 vCPUs (AMD EPYC)."]}}